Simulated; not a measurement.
{"subject": "In₂O₃ with Ti on 1.56% of the In sites (4.8×10²⁰ cm⁻³)", "series": ["Dopants on 1.56% of the In sites of In₂O₃ (4.8×10²⁰ cm⁻³)", "Ti on In in In₂O₃"], "host": {"name": "In₂O₃", "space_group": "Ia-3", "conventional_vectors_ang": {"a": [0.0, 0.0, -10.157], "b": [0.0, 10.157, 0.0], "c": [10.157, 0.0, 0.0]}, "about": "Its lattice was relaxed beforehand in our DFT code, with r²SCAN.", "conduction_edge_at": "Γ", "valence_edge_at": "0.19 of the way from Γ to H"}, "cell": {"about": "One neutral dopant in a periodic cell with the undoped lattice, so the dopants form an ordered array, all of them substitutional, with no pairs, clusters or compensating defects. It doesn't show whether so much can be dissolved, or how much of it would be active in a real sample. In particular, one neutral dopant can't form a negative DX centre by taking another's electron.", "formula": "In63O96Ti", "nearest_dopants_apart_ang": 14.4, "vectors_ang": [[0.0, 10.157, 10.157], [10.157, 0.0, 10.157], [10.157, 10.157, 0.0]]}, "structure": {"method": "r²SCAN in VASP 6.6.1 (our patched build), on a k-mesh of 3×3×3, through Γ, with our own optimiser. PBEsol first relaxed 12 starts with no symmetry in a cell of 80 atoms: the dopant on each of the 2 distinct sites, and on the best one or two, with its neighbours moved out or in, with a bond broken in either of two ways, and shaken. r²SCAN then relaxed the lowest few there, each with the symmetry that it nearly had, and the best once more with no symmetry and a bond stretched. The lowest, and up to three others that might be lower at this concentration, were then relaxed in this cell. A form with less symmetry is taken only if it's lower by about 0.03 eV. In r²SCAN, a dopant whose valence differs from the replaced atom's began with a moment, and unless one is given lost it, or was lower without it. A hybrid's own relaxation, which wasn't run, might trap a carrier that this leaves free.", "site": "In 24d, beside 6 O", "point_group": "2", "keeps_the_site's_symmetry": true, "dopant's_move_ang": 0.03, "bonds_ang": ["O 1.937", "O 1.937", "O 1.972", "O 1.972", "O 2.157", "O 2.157"], "the_replaced_atom's_bonds_ang": ["O 2.135", "O 2.135", "O 2.205", "O 2.205", "O 2.228", "O 2.228"], "atoms_near_the_dopant_ang": ["Ti 0.000 0.000 0.000", "O -1.403 -0.871 -1.012", "O -1.403 0.871 1.012", "O 0.657 1.216 -1.407", "O 0.657 -1.216 1.407", "O 1.213 -1.364 -1.149", "O 1.213 1.364 1.149", "In -0.291 -2.186 -2.534", "In -0.291 2.186 2.534", "In 2.223 0.008 2.523", "In 2.223 -0.008 -2.523", "In 2.227 -2.530 0.316", "In 2.228 2.530 -0.316", "In -2.832 0.017 -2.532", "In -2.832 -0.017 2.532", "In -0.323 2.865 -2.520", "In -0.323 -2.865 2.520", "In -2.847 -2.540 -0.332", "In -2.847 2.539 0.332", "O 3.535 0.973 -1.110", "O 3.535 -0.973 1.110", "O -1.408 1.339 -3.503", "O -1.408 -1.339 3.503", "O 0.891 -0.957 -3.946", "O 0.891 0.957 3.945"], "other_forms": [{"energy_over_it_eV": 0.15, "site": "In 8b, beside 6 O", "point_group": "-3", "keeps_the_site's_symmetry": true, "dopant's_move_ang": 0.0, "bonds_ang": ["O 2.007", "O 2.007", "O 2.007", "O 2.007", "O 2.007", "O 2.007"]}], "notes": ["Another site or form lies close, and the other methods might prefer it."]}, "lattice_strain": {"method": "r²SCAN in VASP 6.6.1 (our patched build): the doped cell's stress, less the undoped cell's and corrected for the plane waves' cutoff and the forces left on its atoms, over the host's stiffness. This is the strain that would free the cell, to first order, averaged over the dopant's orientations. It includes the free carriers' own effect. The bands below are at the undoped lattice, and the gap's further change is the undoped host's under this strain, in r²SCAN.", "known_error": "Against measured lattices, for 17 dopants in Si, Ge, diamond, GaAs, GaSb and two oxides, the median error in the strain over the dopants' density was 0.25 Å³, or 9%, with every sign right, which passed our check. In those oxides, Nb's in SrTiO₃ was 1% too large, and Sn's in In₂O₃ 37% too small. It has no layered host.", "mean_linear_strain_percent": -0.039, "linear_strain_over_the_dopants'_density_ang3": -0.81, "gap's_further_change_eV": 0.007}, "bands": {"method": "Each method is a self-consistent run in VASP 6.6.1 (our patched build) on the structure above, with a Gaussian smearing of 0.08 eV and no spin–orbit coupling. Our own script unfolds its orbitals by projecting them on the host's Bloch states. A doped cell's band edge is where most of the weight of the host's edge state has gone, so the dopant's own states may lie in the gap beyond it. Where the dopant splits degenerate states, an edge or valley is the mean of those that fold onto one k-point of the cell. Changes are from the same cell with no dopant, and an edge's own shift is against the mean potential at the cores of the host's atoms beyond the dopant's neighbours. A share on an atom is that of the weight within all the atoms' spheres. Carriers count as free where over half of their orbital (or 35%, if that gives a whole number of them) lies on the host's few states nearest the edge, or nearly all on its nearest dozen, and the edge itself holds some. Two filled orbitals that share one such state evenly count as one. The plane waves reach 430 eV, with the PAW files In_d_GW, O_GW and Ti_sv. The undoped host's Fermi surface for that many carriers comes from fine k-meshes of its primitive cell, in the same method, at 0 K, and gives the rigid bands' values. The unfolded band's shift and slope at one pair of k-points then give the values with the dopant, and those with the same carriers in a uniform background in its place. Those points lie away from the array's Bragg planes, on HSE06's surface for the nearest of 0.5, 1, 2 or 3 carriers in the cell. An ordered array also slows an orbital just by mixing in the host's states that it folds nearby, as a random alloy wouldn't. So the slope is divided by that which the same mixture of up to 14 of the nearest would have in the rigid bands. The Fermi level and the edges keep the array's repulsion between those states, except among nearly level ones, whose mean is taken. The optical mass is ne²/ε₀ωp², with ωp unscreened, so a measured plasma edge lies lower by about √ε∞. It has no enhancement by phonons. None of these functionals has the carriers' dynamical screening, which narrows a real doped crystal's gap, and only the hybrid has part of their exchange. The absorption edge is the lowest vertical transition that the carriers don't block, whether or not it's allowed, with no excitons or band tails. The band that holds no carriers is taken to shift as its edge does. The array folds host states near the conduction edge onto each other, and the dopant's self-consistent potential mixes them. The scattering potential is the root-mean-square matrix element between those that first become nearly level, about 0.99 eV from the edge and 0.54 Å⁻¹ apart, times the cell's volume. Where a second band is nearly level at the same wavevector, the mean includes the element with it too, which may be zero by symmetry. In the Born approximation the rate of scattering between them goes as its square. It isn't a mobility, and says nothing of scattering between other states. It's left out where the dopant mixes them strongly with further levels. Levels are from the doped cell's valence edge, and their ranges are over the k-points that were run. The dopant's own are the states with over a quarter of their weight on it, within the energies that were looked at.", "known_error": "The masses missed our check against measured plasma energies: for 10 pairs of host and dopant, HSE06's median error was 32%, and the meta-GGAs' 19 to 34%. In HSE06, Mo in In₂O₃ got no mass, and counts as a miss. P in Ge was within 1%, Sn in In₂O₃ about 10% too light, C in GaAs 45% too heavy, and Nb in SrTiO₃ 65% too light. Two labs' masses for Al in ZnO themselves differ by a factor of 1.8. The rise of the absorption edge, or of the Fermi level over the valence edge, missed our check: for 10 donors in oxides and GaN, HSE06's was always above the measured one, by a median of 0.24 eV, or 82%, and the meta-GGAs' by 0.23 to 0.29 eV. It had the right order in 39 of the 41 pairs of one lab's samples that differ by over 0.05 eV. The gap's narrowing by carriers missed our check: for Si in β-Ga₂O₃ and Zn in GaAs, HSE06 gave only about 12% of that inferred from measurements, and the meta-GGAs about 5%. In our tests on F in ZnO and Al in Si, a cutoff of 620 eV with finer grids moved the meta-GGAs' change of gap, Fermi level and mass by at most 1%. For Al in 54 atoms of Si, a finer k-mesh moved HSE06's by 3%, 1% and under 1%. The array's shape matters. For 147 dopants in two shapes of cell, scaled to one concentration, r²SCAN's change of gap differed by a median of 0.012 eV (28% of it), and for one in ten by over 0.04 eV, or more than its own size. Between two shapes of cell, for 120 donors and acceptors in r²SCAN, the dopant's effect on the Fermi level differed by a median of 0.006 eV (2% of its depth), and for one in ten by over 0.04 eV (9%). Its effect on the mass differed by under 4% of the mass for nine in ten. ", "r²SCAN, a meta-GGA": {"k_mesh": "3×3×3, through Γ", "spin": "It was run without spin.", "outcome": "Each dopant gives 1 free electron to the host's conduction band, or 4.8×10²⁰ cm⁻³.", "undoped_gap_eV": 1.647, "gap_change_eV": 0.035, "conduction_edge": {"shift_eV": 0.02, "weight_kept_percent": 99, "on_the_dopant_percent": 0.3}, "valence_edge": {"shift_eV": -0.015, "weight_kept_percent": 95, "on_the_dopant_percent": 0.0}, "free_electrons": {"with_the_dopant": {"fermi_level_above_the_conduction_edge_eV": 0.821, "fermi_level_above_the_valence_edge_eV": 2.503, "absorption_edge's_rise_eV": 0.861, "optical_mass_in_electron_masses": 0.338, "unscreened_plasma_energy_eV": 1.4}, "undoped_in_a_uniform_background": {"gap_change_eV": -0.009, "fermi_level_above_the_conduction_edge_eV": 0.846, "absorption_edge's_rise_eV": 0.842, "optical_mass_in_electron_masses": 0.328, "unscreened_plasma_energy_eV": 1.42}, "undoped_with_rigid_bands": {"fermi_level_above_the_conduction_edge_eV": 0.845, "absorption_edge's_rise_eV": 0.849, "optical_mass_in_electron_masses": 0.329, "unscreened_plasma_energy_eV": 1.42, "states_at_the_fermi_level_per_eV_cm3": 1.1e+21}, "rigid_bands'_change_with_spin_orbit_coupling": {"fermi_level's_depth_eV": -0.001, "optical_mass_percent": 0}}, "band_at_the_fermi_surface": {"slope_over_the_undoped_band's": 0.97, "with_only_the_seven_nearest_put_down_to_the_array": 0.97, "with_the_array's_own_slowing": 0.97, "weight_kept_percent": 98, "on_the_dopant_percent": 0.8, "mostly_in_its_shell": "d", "on_the_replaced_atom_when_undoped_percent": 0.9}, "scattering_potential_for_electrons_eV_ang3": 83.0, "dopant's_own_levels": [{"shell": "d", "lies": "in the conduction band", "mean_eV": 3.58, "range_eV": [3.34, 4.02], "filled_percent": 0, "on_the_dopant_percent": 68}], "energies_looked_at_eV": [-1.2, 5.2]}, "TASK, a meta-GGA made for band gaps": {"k_mesh": "3×3×3, through Γ", "spin": "It was run without spin.", "outcome": "Each dopant gives 1 free electron to the host's conduction band, or 4.8×10²⁰ cm⁻³.", "undoped_gap_eV": 2.666, "gap_change_eV": 0.017, "conduction_edge": {"shift_eV": -0.002, "weight_kept_percent": 99, "on_the_dopant_percent": 0.3}, "valence_edge": {"shift_eV": -0.019, "weight_kept_percent": 96, "on_the_dopant_percent": 0.0, "split_between": [{"shift_eV": -0.172, "weight_percent": 9}, {"shift_eV": -0.006, "weight_percent": 87}]}, "free_electrons": {"with_the_dopant": {"fermi_level_above_the_conduction_edge_eV": 0.736, "fermi_level_above_the_valence_edge_eV": 3.419, "absorption_edge's_rise_eV": 0.759, "optical_mass_in_electron_masses": 0.36, "unscreened_plasma_energy_eV": 1.35}, "undoped_in_a_uniform_background": {"gap_change_eV": -0.025, "fermi_level_above_the_conduction_edge_eV": 0.761, "absorption_edge's_rise_eV": 0.742, "optical_mass_in_electron_masses": 0.344, "unscreened_plasma_energy_eV": 1.38}, "undoped_with_rigid_bands": {"fermi_level_above_the_conduction_edge_eV": 0.758, "absorption_edge's_rise_eV": 0.764, "optical_mass_in_electron_masses": 0.345, "unscreened_plasma_energy_eV": 1.38, "states_at_the_fermi_level_per_eV_cm3": 1.1e+21}}, "band_at_the_fermi_surface": {"slope_over_the_undoped_band's": 0.96, "with_only_the_seven_nearest_put_down_to_the_array": 0.96, "with_the_array's_own_slowing": 0.95, "weight_kept_percent": 95, "on_the_dopant_percent": 2.3, "mostly_in_its_shell": "d", "on_the_replaced_atom_when_undoped_percent": 0.9}, "scattering_potential_for_electrons_eV_ang3": 88.0, "dopant's_own_levels": [{"shell": "d", "lies": "in the conduction band", "mean_eV": 4.03, "range_eV": [3.84, 4.36], "filled_percent": 0, "on_the_dopant_percent": 75}, {"shell": "d", "lies": "in the conduction band", "mean_eV": 5.79, "range_eV": [5.43, 6.0], "filled_percent": 0, "on_the_dopant_percent": 39}], "energies_looked_at_eV": [-1.2, 6.2]}, "LAK, a meta-GGA made for gaps and bonding": {"k_mesh": "3×3×3, through Γ", "spin": "It was run without spin.", "outcome": "Each dopant gives 1 free electron to the host's conduction band, or 4.8×10²⁰ cm⁻³.", "undoped_gap_eV": 1.917, "gap_change_eV": 0.039, "conduction_edge": {"shift_eV": 0.022, "weight_kept_percent": 99, "on_the_dopant_percent": 0.3}, "valence_edge": {"shift_eV": -0.017, "weight_kept_percent": 96, "on_the_dopant_percent": 0.0}, "free_electrons": {"with_the_dopant": {"fermi_level_above_the_conduction_edge_eV": 0.791, "fermi_level_above_the_valence_edge_eV": 2.746, "absorption_edge's_rise_eV": 0.833, "optical_mass_in_electron_masses": 0.344, "unscreened_plasma_energy_eV": 1.38}, "undoped_in_a_uniform_background": {"gap_change_eV": -0.002, "fermi_level_above_the_conduction_edge_eV": 0.814, "absorption_edge's_rise_eV": 0.815, "optical_mass_in_electron_masses": 0.334, "unscreened_plasma_energy_eV": 1.4}, "undoped_with_rigid_bands": {"fermi_level_above_the_conduction_edge_eV": 0.813, "absorption_edge's_rise_eV": 0.817, "optical_mass_in_electron_masses": 0.334, "unscreened_plasma_energy_eV": 1.4, "states_at_the_fermi_level_per_eV_cm3": 1.1e+21}}, "band_at_the_fermi_surface": {"slope_over_the_undoped_band's": 0.97, "with_only_the_seven_nearest_put_down_to_the_array": 0.97, "with_the_array's_own_slowing": 0.97, "weight_kept_percent": 97, "on_the_dopant_percent": 0.9, "mostly_in_its_shell": "d", "on_the_replaced_atom_when_undoped_percent": 0.9}, "scattering_potential_for_electrons_eV_ang3": 80.0, "dopant's_own_levels": [{"shell": "d", "lies": "in the conduction band", "mean_eV": 3.76, "range_eV": [3.54, 4.2], "filled_percent": 0, "on_the_dopant_percent": 68}], "energies_looked_at_eV": [-1.2, 5.5]}, "no_result": {"HSE06": "It wasn't run in this cell."}, "agreement": "The methods agree on the number of free carriers. At the undoped lattice the gap widens in r²SCAN, TASK and LAK. Against the rigid bands', the optical mass changes by no more than 8% in r²SCAN, TASK and LAK."}, "run_times": ["PBEsol relaxation of a doped cell in VASP, 12 runs (80 atoms): 518 to 1,371 s each on 16 vCPUs (AMD EPYC, Intel Xeon).", "r²SCAN relaxation of a doped cell in VASP, 11 runs (80 to 160 atoms): 1,268 to 13,000 s each on 32 vCPUs (AMD EPYC, Intel Xeon).", "r²SCAN bands of the doped cell in VASP (160 atoms): 7,032 s on 32 vCPUs (Intel Xeon).", "r²SCAN bands of the undoped cell in VASP (160 atoms): 5,321 s on 32 vCPUs (Intel Xeon).", "r²SCAN bands of the undoped cell with carriers in a uniform background in VASP (160 atoms): 2,669 s on 32 vCPUs (Intel Xeon).", "TASK bands of the doped cell in VASP (160 atoms): 10,619 s on 32 vCPUs (AMD EPYC).", "TASK bands of the undoped cell in VASP (160 atoms): 5,901 s on 32 vCPUs (AMD EPYC).", "TASK bands of the undoped cell with carriers in a uniform background in VASP (160 atoms): 4,263 s on 32 vCPUs (Intel Xeon).", "LAK bands of the doped cell in VASP (160 atoms): 7,228 s on 32 vCPUs (AMD EPYC).", "LAK bands of the undoped cell in VASP (160 atoms): 6,269 s on 32 vCPUs (AMD EPYC).", "LAK bands of the undoped cell with carriers in a uniform background in VASP (160 atoms): 4,341 s on 32 vCPUs (AMD EPYC).", "r²SCAN stress of the doped cell in VASP (160 atoms): 14,157 s on 32 vCPUs (AMD EPYC).", "r²SCAN stress of the undoped cell in VASP (160 atoms): 5,708 s on 32 vCPUs (Intel Xeon)."]}